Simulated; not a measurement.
{"formula": "Zn2Ge2As3P", "space_group": "C2", "property": "Bader charges", "method": {"name": "r²SCAN, with Bader's analysis of the density", "program": "our DFT code", "known_error": "In our tests on over 100 crystals, our DFT code's and VASP's mean charges of an element differed by 0.01 e in the median, and by about 0.3 e at most, in perchlorates, where our DFT code's match a calculation with all the electrons."}, "notes": ["A Bader charge is not an oxidation state: in a salt it's usually smaller, and in an alloy it also counts how the atoms share the space.", "Our own script averages the atoms' charges, and gives any maximum of the density on a bond between two like atoms of a non-metal or metalloid to those atoms."], "values": {"mean_charges_e": {"Zn": 0.6, "Ge": 0.58, "As": -0.55, "P": -0.71}, "mean_basin_volumes_Å3": {"Zn": 15.5, "Ge": 18.6, "As": 27.1, "P": 25.1}}, "structure": {"cell": {"a": 12.392, "b": 5.625, "c": 5.605, "beta": 116.63}, "sites": [["Zn", "4c", 0.1208, 0, 0.8613], ["Ge", "4c", 0.1236, 0.4862, 0.3787], ["As", "2a", 0, 0.7393, 0], ["As", "4c", 0.2499, 0.2405, 0.2488], ["P", "2b", 0, 0.2484, 0.5]], "relaxed_in": "r²SCAN", "starting_structure": "a calculated one from the Open Quantum Materials Database"}, "ground_state": {"method": "r²SCAN", "program": "our DFT code", "energy_above_hull_meV_per_atom": 3, "magnetic_order": "none"}, "notes_on_the_results": {"notes": ["The remaining notes are on the crystal's structure and ground state.", "At its size, the gap in r²SCAN is typically 20 to 40% too narrow, by our tests, and can be under half the real one."]}, "run_times": {"this_property": ["Our DFT code, r²SCAN single point with Bader charges (8 atoms, 216 k-points): 15 s on 4 vCPUs (AMD EPYC)."]}}